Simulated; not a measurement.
{"formula": "SrAu2Sn2", "space_group": "C2/m", "property": "plasma frequency and Fermi velocity", "method": {"name": "r²SCAN", "program": "The DFT code and BoltzTraP2 26.3.1", "known_error": "In our tests on 28 metals, its plasma frequencies missed the measured ones by 13% in the median and were mostly too high, most of all in the magnets Fe and FeSn, at 1.7 and 2.6 times the measured."}, "notes": ["BoltzTraP2 interpolated the bands from 438 irreducible k-points. The sums over the Fermi surface are at 300 K, without spin–orbit coupling. The plasma frequency is Drude's, unscreened. All electrons are taken to have one mean free path λ, which isn't calculated. Correlations that make electrons heavier are left out."], "caution": "The crystal's structure or ground state is in some doubt; see the notes after the results.", "structure": {"cell": {"a": 6.757, "b": 6.912, "c": 6.276, "beta": 119.43}, "sites": [["Sr", "2a", 0, 0, 0], ["Au", "4h", 0, 0.21, 0.5], ["Sn", "4i", 0.4021, 0, 0.7366]], "relaxed_in": "r²SCAN", "starting_structure": "a calculated one from the Alexandria database"}, "values": {"plasma_frequency_eV": 5.53, "rms_fermi_velocity_1e5_m_per_s": 8.83, "resistivity_times_mean_free_path_1e-16_ohm_m2": 14.7, "lowest_plasma_frequency_eV": 5.28, "highest_plasma_frequency_eV": 5.86, "resistivity_times_mean_free_path_along_best_axis_1e-16_ohm_m2": 13.7, "resistivity_times_mean_free_path_along_worst_axis_1e-16_ohm_m2": 15.5}, "ground_state": {"method": "r²SCAN", "program": "dft", "energy_above_hull_meV_per_atom": 28, "magnetic_order": "none"}, "notes_on_the_results": {"notes": ["The plasma frequency is 5.86 eV at 10° from [101], 5.43 at 5° from [10−1] and 5.28 along b, with a root mean square of 5.53. On their own k-mesh, these sums have 0.38 states per eV and atom at the Fermi level.", "The resistivity times λ is 13.7 × 10⁻¹⁶ Ω m² at 3° from [101], 15.1 at 2° from [10−1] and 15.5 along b, with a harmonic mean of 14.7.", "The remaining notes are on the crystal's structure and ground state.", "The crystal lies 28 meV per atom above another structure of this formula, one from the Materials Project in space group P4/nmm."]}, "run_times": {"this_property": ["r²SCAN single point with band energies (5 atoms, 360 k-points, bands at 172 k-points): 35 s on 4 vCPUs (Intel Xeon).", "r²SCAN single point with band energies, 2 runs (5 atoms, 360 k-points): 8 s (bands at 320 k-points) and 15 s (bands at 438 k-points) on 16 vCPUs.", "BoltzTraP2, band interpolation and Boltzmann transport, 2 runs (5 atoms, 3 bands): 10 s (172 irreducible k-points) and 11 s (438 irreducible k-points) on 4 vCPUs (AMD EPYC).", "Together these used 9.9 vCPU-minutes."]}}